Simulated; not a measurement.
{"formula": "MnRhGe", "space_group": "P6_3/mmc", "property": "plasma frequency and Fermi velocity", "method": {"name": "r²SCAN", "program": "The DFT code and BoltzTraP2 26.3.1", "known_error": "In our tests on 28 metals, its plasma frequencies missed the measured ones by 13% in the median and were mostly too high, most of all in the magnets Fe and FeSn, at 1.7 and 2.6 times the measured."}, "notes": ["BoltzTraP2 interpolated the bands from 1248 irreducible k-points. The sums over the Fermi surface are at 300 K, without spin–orbit coupling. The plasma frequency is Drude's, unscreened. All electrons are taken to have one mean free path λ, which isn't calculated. Correlations that make electrons heavier are left out.", "These are the figures of the magnetic order that is given, and can change much with that order.", "The remaining notes are on the crystal's structure and ground state.", "The crystal lies 69 meV per atom above another structure of this formula, a measured one (COD 1535989) in space group Ima2.", "r²SCAN can give a metal moments that are too large, or that the real one lacks, and can choose the wrong order.", "r²SCAN's large moments on Mn made several metals' volumes over 5% too large in our tests."], "structure": {"cell": {"a": 4.259, "c": 5.497}, "sites": [["Mn", "2a", 0, 0, 0], ["Rh", "2c", "1/3", "2/3", 0.25], ["Ge", "2d", "1/3", "2/3", 0.75]], "relaxed_in": "r²SCAN", "starting_structure": "a guess, made by putting other elements into a known structure and scaling its cell"}, "values": {"plasma_frequency_eV": 5.98, "rms_fermi_velocity_1e5_m_per_s": 6.92, "resistivity_times_mean_free_path_1e-16_ohm_m2": 9.84, "lowest_plasma_frequency_eV": 5.79, "highest_plasma_frequency_eV": 6.34, "resistivity_times_mean_free_path_along_best_axis_1e-16_ohm_m2": 8.22, "resistivity_times_mean_free_path_along_worst_axis_1e-16_ohm_m2": 10.9, "spin_polarisation_of_current_percent": 16}, "ground_state": {"method": "r²SCAN", "program": "dft", "energy_above_hull_meV_per_atom": 69, "magnetic_order": "ferromagnetic"}, "notes_on_the_results": {"notes": ["The plasma frequency is 5.79 eV in the ab plane and 6.34 along c, with a root mean square of 5.98.", "The resistivity times λ is 10.9 × 10⁻¹⁶ Ω m² in the ab plane and 8.22 along c, with a harmonic mean of 9.84.", "The mean plasma frequency is 4.55 eV for the majority spin and 3.88 eV for the minority spin, which add in squares. In these sums the two spins have 0.22 and 0.19 states per eV and atom, with root-mean-square velocities of 7.12 and 6.67 × 10⁵ m/s. With one relaxation time, the current's spin polarisation is 16%, in favour of the majority spin."]}, "run_times": {"this_property": ["r²SCAN single point with band energies (6 atoms, 1,440 k-points, bands at 80 k-points, spin-polarised): 41 s on 4 vCPUs (Intel Xeon).", "r²SCAN single point with band energies, 7 runs (6 atoms, 1,440 k-points, spin-polarised): from 9 s (bands at 468 k-points) to 23 s (bands at 320 k-points) on 16 vCPUs, summing to 2.0 min.", "BoltzTraP2, band interpolation and Boltzmann transport, 4 runs (6 atoms, 10 bands): from 17 s (468 irreducible k-points) to 27 s (1,248 irreducible k-points) on 4 vCPUs (AMD EPYC), summing to 84 s.", "Together these used 40 vCPU-minutes."]}}